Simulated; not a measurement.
{"formula": "InP", "space_group": "F-43m", "property": "a dopant's or impurity's charge states, levels and formation energy", "of": {"defect": "Ge on P's site"}, "series": ["Guests on P's site in InP (F-43m)", "Ge on P's site in different crystals"], "results": {"r²SCAN+rVV10": {"method": {"name": "r²SCAN+rVV10 supercell at one k-point, searched from several starting structures in PBEsol, corrected for its size, and set against HSE06's band edges, with the energies of the states that are stable or nearly so from a larger supercell of 128 atoms at four k-points", "program": "VASP 6.6.1 for the supercells and the alignment of the band edges, and our DFT code for the host's permittivities, gap in HSE06 and competing phases, with our own scripts for the search, the relaxations and the size correction", "known_error": "As it's run here, 23 levels of single acceptors were 0.20 eV from measured ones on average, or 48% of their mean depth, and mostly too deep. It gave no value for 1 more, which may be the harder ones. The tests of the method as it's run here weren't blind: the calculation, and our rules for which values count, were refined after results on those cases had been seen, though nothing was fitted to them. With earlier builds and no larger supercell, a blind test missed our pass mark on 15 acceptors, whose depths were 0.20 eV from measured ones on average (75% of the mean depth), and mostly too large. Formation energies were checked only for 8 interstitial 3d metals in Si, and were 0.43 eV (16%) from measured ones on average, and mostly too low.", "formation_energies": "They are VASP's, all shifted by under 0.01 eV, which is our DFT code's difference from it on single points at a charge of −1, each with its own elements. That is because VASP's PAW files here are lighter."}, "values": {"host_band_gap_in_HSE06_eV": 1.42, "stable_charges": [0, -1], "further_charges_may_be_stable": true, "transition_levels": [{"charges": "0/-1", "above_valence_band_eV": 0.24, "below_conduction_band_eV": 1.17}], "formation_energy_with_fermi_level_at_valence_band_top_eV": {"0": 1.29, "-1": 1.53}, "formation_energy_with_fermi_level_in_mid_gap_eV": 0.82, "growth_for_these_energies": {"favours_the_defect": "most", "chemical_potentials_from_elements_at_0_K_eV": {"Ge": 0.0, "P": -0.71}, "in_equilibrium_with": ["elemental Ge", "elemental In"]}, "unpaired_electrons": {"0": 1, "-1": 0}}, "bader_charges": {"method": "Bader's partition of r²SCAN+rVV10's density in our DFT code, on VASP's structures and spins, in units of e. They are usually much smaller than formal charges.", "by_the_cell's_charge": {"0": {"guest": -0.53, "atom_that_it_replaces": -0.97, "nearest_neighbours": [{"element": "In", "count": 4, "mean_charge": 0.82, "in_the_perfect_crystal": 0.97}]}, "−1": {"guest": -0.6, "atom_that_it_replaces": -0.97, "nearest_neighbours": [{"element": "In", "count": 4, "mean_charge": 0.8, "in_the_perfect_crystal": 0.97}]}}}, "second_code": {"method": "Our DFT code repeated the stable states in r²SCAN+rVV10 as single points on VASP's structures and spins, with its own PAW files and its own energies of the elements. It then searched each for a lower electronic state, with the spin free and the atoms held. The structures, the band edges, any change in a larger supercell and any hydrogen-like estimate are taken from the first calculation, so those aren't checked.", "levels_above_valence_band": {"(0/−1)": {"VASP_eV": 0.24, "dft_eV": 0.23, "difference_as_percent_of_the_gap": -0.6}}, "formation_energy_from_the_elements_in_mid_gap": {"VASP_eV": 1.52, "dft_eV": 1.53, "difference_as_percent": 0.1}, "search_by_charge": {"0": "It found no state more than 0.05 eV lower.", "−1": "It found no state more than 0.05 eV lower."}}}, "HSE06": {"method": {"name": "HSE06 supercell at one k-point, with the atoms relaxed from where r²SCAN+rVV10 left them after a search in PBEsol, and corrected for its size, with r²SCAN+rVV10's changes of energy in a larger supercell of 128 atoms at four k-points", "program": "Our DFT code, after the semilocal runs in VASP 6.6.1, with our own scripts for the search, the relaxations and the size correction", "known_error": "As it's run here, 22 levels of single acceptors were 0.12 eV from measured ones on average, or 29% of their mean depth. It gave no value for 2 more, which may be the harder ones. The tests of the method as it's run here weren't blind: the calculation, and our rules for which values count, were refined after results on those cases had been seen, though nothing was fitted to them."}, "values": {"host_band_gap_eV": 1.42, "stable_charges": [0, -1], "transition_levels": [{"charges": "0/-1", "above_valence_band_eV": 0.38, "below_conduction_band_eV": 1.04}], "capture_of_a_carrier": {"charge_before": 0, "captures": "electron", "zero_phonon_line_eV": 1.04, "relaxation_energy_eV": 0.22, "mean_phonon_energy_meV": 25, "huang_rhys_factor": 8.8, "classical_barrier_to_nonradiative_capture_eV": 0.76, "emission_peak_if_radiative_eV": 0.82, "emission_width_at_300_K_eV": 0.26}}}, "DD-RSH-CAM": {"method": {"name": "DD-RSH-CAM supercell at one k-point, with the atoms relaxed from where r²SCAN+rVV10 left them after a search in PBEsol, and corrected for its size, with r²SCAN+rVV10's changes of energy in a larger supercell of 128 atoms at four k-points", "program": "Our DFT code, after the semilocal runs in VASP 6.6.1, with our own scripts for the search, the relaxations and the size correction", "known_error": "As it's run here, 20 levels of single acceptors were 0.53 eV from measured ones on average, or 122% of their mean depth, and mostly too deep. We count that as a miss. It gave no value for 4 more, which may be the harder ones. The tests of the method as it's run here weren't blind: the calculation, and our rules for which values count, were refined after results on those cases had been seen, though nothing was fitted to them."}, "values": {"host_band_gap_eV": 1.45, "stable_charges": [1, 0, -1], "transition_levels": [{"charges": "+1/0", "above_valence_band_eV": 0.05, "below_conduction_band_eV": 1.4}, {"charges": "0/-1", "above_valence_band_eV": 0.46, "below_conduction_band_eV": 0.99}], "capture_of_a_carrier": {"charge_before": 0, "captures": "electron", "zero_phonon_line_eV": 0.99, "relaxation_energy_eV": 0.21, "mean_phonon_energy_meV": 25, "huang_rhys_factor": 8.6, "classical_barrier_to_nonradiative_capture_eV": 0.7, "emission_peak_if_radiative_eV": 0.77, "emission_width_at_300_K_eV": 0.26}}}}, "agreement": "The functionals r²SCAN+rVV10, HSE06 and DD-RSH-CAM agree that this defect can turn negative (an acceptor level), but not on whether it can also turn positive (a donor level): in r²SCAN+rVV10 and HSE06 it is stable at a charge of 0 and −1; in DD-RSH-CAM at +1, 0 and −1. A level counts here however deep it is, and needn't dope the crystal. In r²SCAN+rVV10 a state at a disputed charge isn't counted, so that difference may not be real. Further charges may be stable in r²SCAN+rVV10. The one level that can be compared is (0/−1): r²SCAN+rVV10, HSE06 and DD-RSH-CAM put it 17%, 27% and 32% of the way up their gaps, and differ by 15% of the gap. These results aren't independent: the hybrids start from r²SCAN+rVV10's structures and spins, or from each other's, and try no other charge, and r²SCAN+rVV10 takes HSE06's band edges.", "formation_energy_from_the_elements_in_mid_gap": {"about": "The guest comes from its element at 0 K, and any atom that it replaces returns to its own, so no compound limits their chemical potentials. The Fermi level is in the middle of HSE06's gap, and each method has its own lowest charge there. The elements have r²SCAN's structures and magnetic orders in each method, but for weak moments and moves worth under 0.05 eV, and any change that r²SCAN found in a larger supercell is added in each. Unless it's noted otherwise, the r²SCAN and rev-vdW-DF2 values are VASP's, shifted by our DFT code's difference from it on single points in r²SCAN. The HSE06 value comes from the same code and supercells as its levels, with no dispersion forces. The rev-vdW-DF2 value comes from single points in VASP on r²SCAN's structures and spins, at each charge within 0.5 eV of the lowest in r²SCAN. HSE06's and rev-vdW-DF2's formation energies haven't been checked against measurements.", "r²SCAN+rVV10": {"program": "VASP, shifted towards our DFT code", "charge": -1, "energy_eV": 1.53}, "HSE06": {"program": "our DFT code", "charge": -1, "energy_eV": 1.6, "by_charge_with_fermi_level_at_valence_band_top_eV": {"0": 1.93, "−1": 2.3}}, "rev-vdW-DF2": {"program": "VASP, shifted towards our DFT code", "charge": -1, "energy_eV": 1.35}, "agreement": {"on_the_sign": "they agree", "spread_eV": 0.25, "spread_as_percent_of_the_mean_size": 17}}, "explaining_quantities": {"about": "These are for the first supercell, and the charges that came out stable, except those whose energy is only an estimate. Each functional relaxes from the last one's structure, and stops once it's predicted to gain under 8 meV more (16 in r²SCAN, after its first step), so distances may be a few hundredths of an Å off its own minimum, or still the last one's. One k-point can split bonds that should be equal, by as much as 6% for a soft centre in a narrow gap, and so a splitting of that size doesn't show a real distortion. A guest's move off its site may be false too. Orbitals are Kohn–Sham ones at the supercell's one k-point, which misses the band edges, and count from that functional's own valence-band top with no correction for the cell's charge, so they aren't transition levels. The nearest atoms needn't all be bonded.", "host_band_edges_on_r²SCAN+rVV10's_structure_with_the_mean_potentials_aligned": {"r²SCAN+rVV10": {"valence_band_top_eV": 0.0, "conduction_band_bottom_eV": 1.06}, "HSE06": {"valence_band_top_eV": -0.24, "conduction_band_bottom_eV": 1.18}}, "host_static_permittivity_in_r²SCAN_principal_values": [12.5, 12.5, 12.5], "r²SCAN+rVV10": {"moments_and_shares": "within VASP's atomic spheres", "nearest_atoms_of_the_replaced_atom_Å": {"In": [2.55, 2.55, 2.55, 2.55]}, "by_charge": {"0": {"no_atom_moved_in_this_functional": true, "nearest_atoms_Å": {"In": [2.54, 2.54, 2.59, 2.59]}, "guest_off_its_site_Å": 0.03, "largest_move_of_a_host_atom_Å": 0.06, "the_cell's_moment_μB": 1, "moment_on_the_guest_μB": 0.13, "highest_filled_orbital": {"eV": 0.02, "percent_on_the_guest": 10}, "lowest_empty_orbital": {"eV": 0.28, "percent_on_the_guest": 19}}, "-1": {"no_atom_moved_in_this_functional": true, "nearest_atoms_Å": {"In": [2.53, 2.53, 2.53, 2.53]}, "guest_off_its_site_Å": 0.02, "largest_move_of_a_host_atom_Å": 0.03, "the_cell's_moment_μB": 0, "highest_filled_orbital": {"eV": 0.18, "percent_on_the_guest": 16}, "lowest_empty_orbital": {"eV": 2.17, "percent_on_the_guest": 0}}}}, "HSE06": {"moments_and_shares": "Hirshfeld's and Voronoi's, in our DFT code", "nearest_atoms_of_the_replaced_atom_Å": {"In": [2.55, 2.55, 2.55, 2.55]}, "by_charge": {"0": {"nearest_atoms_Å": {"In": [2.56, 2.56, 2.64, 2.64]}, "guest_off_its_site_Å": 0.04, "largest_move_of_a_host_atom_Å": 0.1, "the_cell's_moment_μB": 1, "moment_on_the_guest_μB": 0.28, "highest_filled_orbital": {"eV": -0.01, "percent_on_the_guest": 11}, "lowest_empty_orbital": {"eV": 0.64, "percent_on_the_guest": 26}}, "-1": {"nearest_atoms_Å": {"In": [2.55, 2.55, 2.55, 2.55]}, "guest_off_its_site_Å": 0.02, "largest_move_of_a_host_atom_Å": 0.02, "the_cell's_moment_μB": 0, "highest_filled_orbital": {"eV": 0.16, "percent_on_the_guest": 17}, "lowest_empty_orbital": {"eV": 2.62, "percent_on_the_guest": 0}}}}, "DD-RSH-CAM": {"moments_and_shares": "Hirshfeld's and Voronoi's, in our DFT code", "nearest_atoms_of_the_replaced_atom_Å": {"In": [2.55, 2.55, 2.55, 2.55]}, "by_charge": {"+1": {"nearest_atoms_Å": {"In": [2.61, 2.65, 2.71, 2.71]}, "guest_off_its_site_Å": 0.04, "largest_move_of_a_host_atom_Å": 0.14, "the_cell's_moment_μB": 2, "moment_on_the_guest_μB": 0.6, "highest_filled_orbital": {"eV": -0.08, "percent_on_the_guest": 8}, "lowest_empty_orbital": {"eV": 0.49, "percent_on_the_guest": 30}}, "0": {"nearest_atoms_Å": {"In": [2.57, 2.57, 2.64, 2.64]}, "guest_off_its_site_Å": 0.04, "largest_move_of_a_host_atom_Å": 0.1, "the_cell's_moment_μB": 1, "moment_on_the_guest_μB": 0.27, "highest_filled_orbital": {"eV": 0.0, "percent_on_the_guest": 12}, "lowest_empty_orbital": {"eV": 0.78, "percent_on_the_guest": 26}}, "-1": {"nearest_atoms_Å": {"In": [2.55, 2.55, 2.55, 2.55]}, "guest_off_its_site_Å": 0.02, "largest_move_of_a_host_atom_Å": 0.03, "the_cell's_moment_μB": 0, "highest_filled_orbital": {"eV": 0.19, "percent_on_the_guest": 19}, "lowest_empty_orbital": {"eV": 2.7, "percent_on_the_guest": 0}}}}}, "structure": {"host": {"relaxed_in": "r²SCAN+rVV10", "relaxed_by": "our DFT code", "cell": {"a": 5.886}, "sites": [["In", "4a", 0, 0, 0], ["P", "4c", 0.25, 0.25, 0.25]], "starting_structure": "a measured one from the Crystallography Open Database"}, "defect_in_r²SCAN+rVV10": {"supercell_vectors_Å": [[-8.829, 0.0, 8.829], [0.0, 8.829, 8.829], [-8.829, 8.829, 0.0]], "the_16_nearest_atoms_from_the_guest_by_charge_Å": {"0": [["In", -1.47, -1.46, -1.47], ["In", 1.47, -1.44, 1.48], ["In", -1.45, 1.55, 1.48], ["In", 1.47, 1.56, -1.46], ["P", 2.95, 0.02, -2.92], ["P", -2.92, 0.02, 2.95], ["P", -2.94, 0.01, -2.93], ["P", 0.01, -2.94, -2.94], ["P", -2.94, -2.94, 0.01], ["P", 2.96, -2.93, 0.02], ["P", 0.02, -2.93, 2.97], ["P", 2.95, 0.01, 2.96], ["P", -2.95, 2.98, 0.01], ["P", 0.0, 2.98, -2.94], ["P", 2.97, 2.98, 0.02], ["P", 0.02, 2.98, 2.97]], "-1": [["In", -1.46, -1.48, -1.45], ["In", 1.45, -1.48, 1.46], ["In", -1.47, 1.44, 1.48], ["In", 1.47, 1.44, -1.47], ["P", 0.01, 2.93, -2.94], ["P", -2.95, 2.93, 0.02], ["P", 2.95, 2.93, -0.01], ["P", -2.94, -0.04, -2.94], ["P", -0.01, 2.93, 2.96], ["P", 2.94, -0.04, 2.95], ["P", -0.01, -2.97, -2.94], ["P", 2.96, -0.02, -2.96], ["P", 2.95, -2.97, 0.01], ["P", -2.96, -0.02, 2.96], ["P", 0.0, -2.97, 2.95], ["P", -2.95, -2.97, 0.0]]}}}, "notes": {"on all the methods": ["Charges from +1 to −1 were calculated, in a supercell of 54 atoms whose images lie 12.5 Å apart. There, at one mean-value k-point, away from Γ, VASP relaxed 21 defect structures with PBEsol, and then, with r²SCAN+rVV10, the best at each charge that the defect held. A relaxation stops, often at its first step in the second functional, once it is predicted to gain under 4 meV more in the first or 8 meV in the second (16 after its first step), and that gain is counted. One that runs out of steps may have up to 50 meV left. The size correction (after Kumagai and Oba) uses a static permittivity of 12.5. Of the structures in PBEsol, 12 began from random distortions, at charges of +1, 0 and −1. Where PBEsol left other forms near the best there, the lowest few were relaxed in r²SCAN+rVV10 too. That stage found no clearly lower state that is counted.", "Only the nearest neighbours are listed, so longer bonds may be left out.", "Every value leaves out spin–orbit coupling, which in r²SCAN+rVV10 narrows the host's gap by 0.03 eV (3%).", "The host was relaxed with its symmetry kept. On a coarser k-mesh that both codes took, VASP's gap with the supercell's PAW files differs from our DFT code's in HSE06 by −0.004 eV (−0.2%), and in DD-RSH-CAM by −0.016 eV (−1.1%).", "DD-RSH-CAM's share of exact exchange comes from the electronic permittivity in r²SCAN, and wasn't made self-consistent. Fitted to the screening in the random-phase approximation on r²SCAN's bands, its inverse range is 1.20 Å⁻¹.", "The search can still miss a lower structure. In 91 settled defects of a random sample, twelve further random starting structures at each charge that they held lowered the least energy at some Fermi level by over 0.1 eV in 11, in r²SCAN's first supercell. The median of those falls was 0.4 eV (17% of the gap), and the largest 1.9 eV. Counting unstable charges too, 27 of 424 states fell by over 0.1 eV. This record's values include no such further random structures.", "To scale any error here, 0.1 eV is 7.1% of this crystal's gap in HSE06. The tests and other runs of ours that the methods' notes cite mostly used earlier builds of the programs."], "on r²SCAN+rVV10": ["Aligned by the mean electrostatic potential, HSE06's valence-band top lies 0.24 eV below r²SCAN+rVV10's, and its conduction-band bottom 0.12 eV above r²SCAN+rVV10's, whose gap is 1.06 eV with the supercell's settings. Unless it is said below, a deep level stays put while those edges move, so its depth changes by that edge's shift.", "With r²SCAN+rVV10, VASP also relaxed the states that are stable or nearly so in a larger supercell, of 128 atoms whose images lie 16.6 Å apart, and corrected them likewise. That changed their energies by +0.07 eV at 0 and −0.03 eV at −1. In that cell they and the perfect crystal were last relaxed with four k-points in place of one, which by itself changed their energies by up to 0.01 eV, except that a state with a trapped or a widely spread carrier kept one, and takes that change from a state without it. The results include those changes, while the structures and the relaxation that follows a capture are the first cell's. Any other charge takes the change of the nearest one that was repeated. Counting from the valence-band top, the first cell alone gave (0/−1) at 0.35 eV. A still larger cell might move (0/−1) by up to as much again, either way.", "At a charge of 0 the hole has a wide orbital made of the band's own states, so that hole's energy is counted from the valence-band top, and moves with it from r²SCAN to HSE06.", "At a charge of −1, it has 4 In at 2.53 Å, where P had 4 In at 2.55 Å. At a charge of 0, with one unpaired electron and 42% of the atoms' spin on one Ge and two P, it has 4 In at 2.54 to 2.59 Å, where P had 4 In at 2.55 Å.", "The following capture's numbers are only for information, and aren't settled, since a carrier has a wide orbital, which so small a cell confines. At a charge of 0 the defect can capture an electron from the conduction-band bottom, which frees 1.17 eV. The atoms then move, by 1.5 amu^½ Å in mass-weighted distance, and give 0.11 eV to phonons, so the emission peaks at 1.07 eV. Of that relaxation, 0.04 eV is the correction for the cell's size, mostly for the ions' polarisation beyond it. The motion and its forces are only those within the cell. They relax too little within the cell for the phonons' energy to be told from noise, but by a classical estimate the band is 0.18 eV wide at half its height at 300 K. As it came, that energy is 27 meV, for a Huang–Rhys factor of 4.0, which is only for information. The two states' parabolas cross 2.6 eV up, which is the classical barrier to capture without light. Any error in HSE06's gap passes into these energies.", "These further numbers aren't settled. A state at a charge of +1 isn't counted, since a carrier is too loosely held for this method to be trusted on its energy. If it is counted, then by r²SCAN+rVV10's own states, at +1, 0 and −1, (+1/0) lies 0.04 eV above the valence-band top. A carrier in a wide orbital is counted from its band edge there, and moves with it from r²SCAN to HSE06. The energy of a hole in a wide orbital depends on the cell. At its one k-point, the perfect crystal's highest filled level lies 0.09 eV below the valence-band top. At a charge of 0 the search for a trapped hole found one that is bound by 0.56 eV, but only 24% of it lies on its leading atom. The distortion that traps the hole costs 0.22 eV, so that its light would peak at 0.64 eV.", "The chemical potentials rest on energies at 0 K in r²SCAN+rVV10, by our DFT code, of the elements, the host and any competing phases, each relaxed within its symmetry and searched for lower magnetic states in small cells. Those phases were picked from lists of known and predicted crystals by earlier calculations and learned potentials' estimates, so one may have been missed. Unmeasured cells that seem to be only the host with a little of the guest weren't counted."], "on HSE06": ["Our DFT code then relaxed the perfect cell and three of the defect's structures in HSE06, on the same lattice but without dispersion forces. The perfect cell's atoms hardly moved. The valence-band top is the perfect cell's highest level, moved by HSE06's step from its k-point to the true top, and the gap of 1.4 eV is HSE06's by our DFT code.", "At each structure's end our DFT code searched for a lower electronic state, with the net spin free. The atoms were held in that search, so it can miss a state that is lower only once they have moved. For the states that count it found none more than 0.03 eV lower.", "With r²SCAN+rVV10, VASP also relaxed the states that are stable or nearly so in a larger supercell, of 128 atoms whose images lie 16.6 Å apart, and corrected them likewise. That changed their energies by +0.07 eV at 0 and −0.03 eV at −1. In that cell they and the perfect crystal were last relaxed with four k-points in place of one, which by itself changed their energies by up to 0.01 eV, except that a state with a trapped or a widely spread carrier kept one, and takes that change from a state without it. HSE06 wasn't run in that cell, and its energies at those charges are given the same changes. A still larger cell might move a level by up to as much again, either way. Any other charge takes the change of the nearest one that was repeated.", "As the Fermi level rises through the gap, the defect's charge goes from 0 to −1. (0/−1) lies 0.38 eV above the valence-band top and 1.04 eV below the conduction-band bottom. No positive state was found to be stable in the gap (though the crossing (+1/0) lies only 0.03 eV inside the valence band).", "Counting from the valence-band top, the study from r²SCAN+rVV10's energies, in the same gap, has (0/−1) at 0.24 eV.", "At a charge of −1, it has 4 In at 2.55 Å, where P had 4 In at 2.55 Å. At a charge of 0, with one unpaired electron and 51% of the atoms' spin on one Ge and two P, it has 4 In at 2.56 to 2.64 Å, where P had 4 In at 2.55 Å.", "The defect's own relaxation in HSE06 gained 0.06 eV at +1, 0.03 eV at 0 and 0.00 eV at −1.", "At a charge of 0 the defect can capture an electron from the conduction-band bottom, which frees 1.04 eV. The atoms then move, by 2.0 amu^½ Å in mass-weighted distance, and give 0.22 eV to phonons, so the emission peaks at 0.82 eV. Of that relaxation, 0.05 eV is the correction for the cell's size, mostly for the ions' polarisation beyond it. The motion and its forces are only those within the cell. By the forces that set off that motion, the phonons' mean energy is 25 meV, and so the Huang–Rhys factor is 8.8. That makes the band 0.18 eV wide at half its height in the cold, and 0.26 eV at 300 K. The two states' parabolas cross 0.76 eV up, which is the classical barrier to capture without light. Any error in HSE06's gap passes into these energies. Stiff modes rule the phonons' mean energy, so the Huang–Rhys factor is a lower bound. This hybrid's light, as it's calculated here, wasn't checked against measurement. This capture's relaxation rests on one k-point in the first supercell, and has no usable check on more. "], "on DD-RSH-CAM": ["Our DFT code then relaxed the perfect cell and three of the defect's structures in DD-RSH-CAM, on the same lattice but without dispersion forces. The perfect cell's atoms hardly moved. The valence-band top is the perfect cell's highest level, moved by DD-RSH-CAM's step from its k-point to the true top, and the gap of 1.5 eV is DD-RSH-CAM's by our DFT code. DD-RSH-CAM's share of exact exchange falls from 100% at short range to 10% at long range, which is the inverse of the crystal's electronic permittivity, and is half way between at 0.4 Å.", "At each structure's end our DFT code searched for a lower electronic state, with the net spin free. The atoms were held in that search, so it can miss a state that is lower only once they have moved. For the states that count it found none more than 0.03 eV lower.", "With r²SCAN+rVV10, VASP also relaxed the states that are stable or nearly so in a larger supercell, of 128 atoms whose images lie 16.6 Å apart, and corrected them likewise. That changed their energies by +0.07 eV at 0 and −0.03 eV at −1. In that cell they and the perfect crystal were last relaxed with four k-points in place of one, which by itself changed their energies by up to 0.01 eV, except that a state with a trapped or a widely spread carrier kept one, and takes that change from a state without it. DD-RSH-CAM wasn't run in that cell, and its energies at those charges are given the same changes. A still larger cell might move a level by up to as much again, either way. Any other charge takes the change of the nearest one that was repeated.", "As the Fermi level rises through the gap, the defect's charge goes from +1 to 0, then −1. (+1/0) lies 0.05 eV above the valence-band top and 1.40 eV below the conduction-band bottom. (0/−1) lies 0.46 eV above the valence-band top and 0.99 eV below the conduction-band bottom.", "Counting from the valence-band top, the study from r²SCAN+rVV10's energies, in HSE06's gap of 1.4 eV, has (0/−1) at 0.24 eV. That puts (0/−1) 1.17 eV below HSE06's conduction-band bottom.", "At a charge of −1, it has 4 In at 2.55 Å, where P had 4 In at 2.55 Å. At a charge of 0, with one unpaired electron and 50% of the atoms' spin on one Ge and two P, it has 4 In at 2.57 to 2.64 Å, where P had 4 In at 2.55 Å. At a charge of +1, with two unpaired electrons and 30% of the atoms' spin on one Ge, it has 4 In at 2.61 to 2.71 Å, where P had 4 In at 2.55 Å.", "The defect's own relaxation in DD-RSH-CAM gained 0.05 eV at +1, 0.03 eV at 0 and 0.01 eV at −1.", "At a charge of 0 the defect can capture an electron from the conduction-band bottom, which frees 0.99 eV. The atoms then move, by 2.0 amu^½ Å in mass-weighted distance, and give 0.21 eV to phonons, so the emission peaks at 0.77 eV. Of that relaxation, 0.05 eV is the correction for the cell's size, mostly for the ions' polarisation beyond it. The motion and its forces are only those within the cell. By the forces that set off that motion, the phonons' mean energy is 25 meV, and so the Huang–Rhys factor is 8.6. That makes the band 0.17 eV wide at half its height in the cold, and 0.26 eV at 300 K. The two states' parabolas cross 0.70 eV up, which is the classical barrier to capture without light. Any error in DD-RSH-CAM's gap passes into these energies. Stiff modes rule the phonons' mean energy, so the Huang–Rhys factor is a lower bound. This hybrid's light, as it's calculated here, wasn't checked against measurement. This capture's relaxation rests on one k-point in the first supercell, and has no usable check on more. ", "The level (+1/0) lies so near the valence-band top that the charge +1 may not be stable."]}, "run_times": ["HSE06 single point, with a search for lower states, in our DFT code (54 atoms): 141 s on 8 vCPUs (AMD EPYC).", "HSE06 relaxation, with a search for lower states, in our DFT code (54 atoms): 51 s on 8 vCPUs (AMD EPYC).", "HSE06 band edges of the host in our DFT code (2 atoms): 5 s on 16 vCPUs (AMD EPYC).", "HSE06 relaxation, with a search for lower states, in our DFT code, 3 runs (54 atoms): 15 to 25 s each on one H200.", "DD-RSH-CAM single point, with a search for lower states, in our DFT code (54 atoms): 185 s on 8 vCPUs (AMD EPYC).", "DD-RSH-CAM relaxation, with a search for lower states, in our DFT code (54 atoms): 76 s on 8 vCPUs (AMD EPYC).", "DD-RSH-CAM band edges of the host in our DFT code (2 atoms): 6 s on 16 vCPUs (AMD EPYC).", "DD-RSH-CAM relaxation, with a search for lower states, in our DFT code, 3 runs (54 atoms): 17 to 39 s each on one H200.", "HSE06 single point, with a search for lower states, in our DFT code (54 atoms): 12 s on one H200.", "DD-RSH-CAM single point, with a search for lower states, in our DFT code (54 atoms): 20 s on one H200.", "HSE06 single point of a reference in our DFT code, 2 runs (2 to 4 atoms): 9 to 16 s each on 8 vCPUs (AMD EPYC).", "r²SCAN+rVV10 single point, with a search for lower states, in our DFT code, 3 runs (54 atoms): 41 to 113 s each on 8 vCPUs (AMD EPYC, Intel Xeon).", "r²SCAN+rVV10 single point of a reference in our DFT code, 2 runs (2 to 4 atoms): 5 s each on 8 vCPUs (AMD EPYC, Intel Xeon)."]}